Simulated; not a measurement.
{"formula": "Sc4AuSbO", "space_group": "Cmcm", "property": "Bader charges", "method": {"name": "r²SCAN, with Bader's analysis of the density", "program": "our DFT code", "known_error": "In our tests on over 100 crystals, our DFT code's and VASP's mean charges of an element differed by 0.01 e in the median, and by about 0.3 e at most, in perchlorates, where our DFT code's match a calculation with all the electrons."}, "notes": ["A Bader charge is not an oxidation state: in a salt it's usually smaller, and in an alloy it also counts how the atoms share the space.", "Our own script averages the atoms' charges, and gives any maximum of the density on a bond between two like atoms of a non-metal or metalloid to those atoms.", "Electrons between the atoms, as in an electride, count as an atom's unless the density has a maximum there.", "The values leave out spin–orbit coupling."], "values": {"mean_charges_e": {"Sc": 1.55, "Au": -2.69, "Sb": -1.99, "O": -1.52}, "mean_basin_volumes_Å3": {"Sc": 11.8, "Au": 37.7, "Sb": 38.2, "O": 12.2}}, "structure": {"cell": {"a": 6.018, "b": 14.889, "c": 6.032}, "sites": [["Sc", "4c", 0, 0.0645, 0.25], ["Sc", "4c", 0, 0.4105, 0.25], ["Sc", "8d", 0.25, 0.25, 0], ["Au", "4c", 0, 0.8811, 0.25], ["Sb", "4c", 0, 0.6065, 0.25], ["O", "4c", 0, 0.2564, 0.25]], "relaxed_in": "r²SCAN", "starting_structure": "a calculated one from the Alexandria database"}, "ground_state": {"method": "r²SCAN", "program": "our DFT code", "energy_above_hull_meV_per_atom": 71, "magnetic_order": "none"}, "run_times": {"this_property": ["Our DFT code, r²SCAN single point with Bader charges (14 atoms, 320 k-points): 10 s on 16 vCPUs (AMD EPYC)."]}}